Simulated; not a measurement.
{"formula": "MgAu4Ge", "space_group": "C2/c", "property": "band gap", "method": {"name": "HSE06, without phonons or spin–orbit coupling", "program": "dft", "known_error": "In our tests HSE06 closed several narrow gaps, of up to 0.3 eV, and an optical one of 0.75 eV. A zero can also be false where the real crystal has a lower symmetry."}, "structure": {"cell": {"a": 6.731, "b": 7.36, "c": 9.027, "beta": 108.15}, "sites": [["Mg", "4e", 0, 0.1439, 0.25], ["Au", "8f", 0.135, 0.1459, 0.585], ["Au", "8f", 0.1892, 0.3897, 0.0869], ["Ge", "4e", 0, 0.5804, 0.25]], "relaxed_in": "r²SCAN", "starting_structure": "a calculated one from the Alexandria database"}, "values": {"band_gap_eV": 0.0, "band_gap_with_spin_orbit_eV": null}, "ground_state": {"method": "r²SCAN", "program": "dft", "energy_above_hull_meV_per_atom": 100, "band_gap_eV": 0.0, "band_gap_with_spin_orbit_eV": 0.0, "magnetic_order": "none"}, "notes_on_the_results": {"notes": ["HSE06 with spin–orbit coupling wasn't run, since so plain a metal would have no gap with it either."]}, "run_times": {"this_property": ["HSE06 single point with band energies (12 atoms, 75 k-points, bands at 10 k-points): 64 s on 16 vCPUs (Intel Xeon)."]}}